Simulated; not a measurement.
{"formula": "ScPd2Zn2", "space_group": "C2/m", "property": "surface energy and work function", "of": {"face": "(1 1 0)", "termination": "half a plane of Sc, with Zn at 0.95 Å beneath it as cut"}, "method": {"name": "r²SCAN on a slab", "program": "dft", "known_error": "In our r²SCAN tests, work functions were 0.2 eV too low on average and up to 0.7 (37 faces of 16 crystals), and five elements' mean surface energies within 21% of measurement; compounds' are untested."}, "notes": ["The surface stress is rough: in our test on one face of a metal, it went from 0.8 to 1.9 N/m with the mesh and the thickness.", "The cut leaves half of one plane on each side, and a face that ends in a whole plane can have very different values.", "The cut breaks 19.3 Sc–Zn (3.01 to 3.08 Å), 14.4 Sc–Pd (2.73 to 2.76 Å), 9.6 Pd–Zn (2.69 Å) and 4.8 Zn–Zn (2.63 Å) bonds per nm², for the two new faces together.", "The slab is bare and stoichiometric. A learned potential (PET-OMat) chose its cut and starting positions, from which r²SCAN relaxed it. A reconstruction may have been missed, and no other thickness was tried."], "structure": {"cell": {"a": 7.696, "b": 4.505, "c": 4.912, "beta": 111.54}, "sites": [["Sc", "2a", 0, 0, 0], ["Pd", "4i", 0.3807, 0, 0.204], ["Zn", "4i", 0.2483, 0, 0.6372]], "relaxed_in": "r²SCAN", "starting_structure": "a calculated one from the Alexandria database", "slab": {"atoms": 40, "thickness_A": 15.3, "surface_cell": {"a": 4.91, "b": 8.71, "gamma": 76.1}}}, "values": {"surface_energy_J_per_m2": 1.55, "work_function_eV": 3.15, "tensile_surface_stress_averaged_over_directions_N_per_m": 1.3, "outer_atoms_move_out_from_slab_middle_A": {"Sc": -0.25}}, "ground_state": {"method": "r²SCAN", "program": "dft", "energy_above_hull_meV_per_atom": 34, "magnetic_order": "none"}, "notes_on_the_results": {"notes": ["Another cut of this face gives 1.47 J/m², as the mean of its two sides."]}, "run_times": {"this_property": ["The learned potential PET-OMat, first guess at the structure, which DFT may not use (5 atoms): 13 s on 4 vCPUs (AMD EPYC).", "The learned potential PET-OMat, screening and relaxations of candidate slabs, 4 runs (at most 112 atoms): from 32 s (1 face) to 2.4 min (13 faces) on 16 vCPUs (AMD EPYC), summing to 4.2 min.", "r²SCAN relaxation in a fixed cell, 5 runs (cell with vacuum): from 33 s (15 atoms, 81 k-points, 6 steps) to 2.2 min (40 atoms, 32 k-points, 4 steps) on 16 vCPUs (Intel Xeon), summing to 7.8 min.", "r²SCAN single point, 10 runs: from 17 s (5 atoms, 2,535 k-points) to 4.0 min (40 atoms, 77 k-points, cell with vacuum) on 16 vCPUs, summing to 11 min.", "Together these used 6.2 vCPU-hours.", "These runs were for 5 cuts of its faces together."]}}